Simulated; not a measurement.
{"formula": "Ti3CoIr2GaAl2", "space_group": "Amm2", "property": "Bader charges", "method": {"name": "r²SCAN, with Bader's analysis of the density", "program": "our DFT code", "known_error": "In our tests on over 100 crystals, our DFT code's and VASP's mean charges of an element differed by 0.01 e in the median, and by about 0.3 e at most, in perchlorates, where our DFT code's match a calculation with all the electrons."}, "notes": ["A Bader charge is not an oxidation state: in a salt it's usually smaller, and in an alloy it also counts how the atoms share the space.", "Our own script averages the atoms' charges, and gives any maximum of the density on a bond between two like atoms of a non-metal or metalloid to those atoms.", "Electrons between the atoms, as in an electride, count as an atom's unless the density has a maximum there.", "The values leave out spin–orbit coupling.", "The remaining notes are on the crystal's structure and ground state.", "r²SCAN puts the magnetic metals Cr, Fe and Co too low in energy beside many of their compounds, so one that has been made can seem unstable, most of all where that element is among its competing phases.", "r²SCAN can give a metal moments that are too large, or that the real one lacks, and can choose the wrong order."], "caution": "The crystal's structure or ground state is in some doubt; see the notes after the results.", "values": {"mean_charges_e": {"Ti": 1.45, "Co": -2.38, "Ir": -2.57, "Ga": -0.09, "Al": 1.63}, "mean_basin_volumes_Å3": {"Ti": 9.7, "Co": 21.1, "Ir": 25.6, "Ga": 14.6, "Al": 7.5}}, "structure": {"cell": {"a": 2.986, "b": 12.299, "c": 7.141}, "sites": [["Ti", "2a", 0, 0, 0], ["Ti", "4d", 0, 0.1895, 0.4206], ["Co", "2a", 0, 0, 0.6109], ["Ir", "4e", 0.5, 0.169, 0.1094], ["Ga", "2b", 0.5, 0, 0.3407], ["Al", "4e", 0.5, 0.1336, 0.7482]], "relaxed_in": "r²SCAN", "starting_structure": "a calculated one from the Open Quantum Materials Database"}, "ground_state": {"method": "r²SCAN", "program": "our DFT code", "energy_above_hull_meV_per_atom": 58, "magnetic_order": "antiferromagnetic", "kind_of_order_is_decided_in_this_method": false}, "notes_on_the_results": {"notes": ["The remaining notes are on the crystal's structure and ground state.", "The magnetic order is undecided, since the lowest states are too close to rank with confidence."]}, "run_times": {"this_property": ["Our DFT code, r²SCAN single point with Bader charges (18 atoms, 336 k-points, spin-polarised): 2.0 min on 16 vCPUs (AMD EPYC)."]}}